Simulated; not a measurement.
{"formula": "Ca4Mg3H14", "space_group": "P-62m", "property": "orbital make-up of the electronic states", "method": {"name": "r²SCAN, with Löwdin's projections of the states", "program": "our DFT code", "known_error": "In our tests on 61 crystals, our DFT code and VASP agreed within 0.05 eV on a centre and 1 point on a share nine times in ten, but another choice of orbitals often changes a share by 10 to 60% of itself, and typically moves a centre by 0.1 eV, or by 0.3 for an early metal's d and 0.7 for a metal's p."}, "notes": ["Our DFT code projects the states on free atoms' orbitals, made orthogonal by Löwdin's method, and our own script averages over energy, so counts and shares are approximate.", "A shell's centre is the mean energy of the middle 80% of its filled states, over all its element's atoms, and its marks are the means around their 10% and 90% points. Its count includes its share of the bonds, so a formally empty shell has one too.", "Energies are from the valence-band top, and states are counted down to −12 eV. A shell may have gaps between its marks, so its centre is a mean and needn't be a level. Weight in a distant band can pull a mark far out, and the centre too.", "The shares of the highest filled and the lowest empty state are means over any states that are degenerate with them. Those within 0.3 eV can differ, since a flatter band nearby can outweigh that state.", "The rest of the states lies in shells that aren't named, such as most elements' outer s, or in no orbital, as between the atoms. Most metals' empty p shells aren't projected on, so their neighbours' counts and shares take in part of that weight.", "The empty d shell of Ca is projected on for the shares, and not for the counts.", "The d shell of Ca is wide enough to take in part of the neighbours' states, so its weight in the filled states can be too high.", "The remaining notes are on the crystal's structure and ground state.", "The gap in r²SCAN is typically 20 to 30% too narrow, by our tests."], "values": {"filled_shells": {"H 1s": {"electrons_per_atom": 1.7, "centre_eV": -2.19, "lower_mark_eV": -4.6, "upper_mark_eV": -0.8}}, "shares_within_0.3_eV_of_the_valence_band_top_percent": {"H 1s": 80, "Ca 3d": 18, "the rest": 3}, "shares_within_0.3_eV_of_the_conduction_band_bottom_percent": {"Ca 3d": 70, "H 1s": 4, "the rest": 26}, "shares_of_the_highest_filled_state_percent": {"H 1s": 83, "Ca 3d": 14, "the rest": 3}, "shares_of_the_lowest_empty_state_percent": {"Ca 3d": 79, "H 1s": 2, "the rest": 18}}, "structure": {"cell": {"a": 6.208, "c": 6.859}, "sites": [["Ca", "2c", "1/3", "2/3", 0], ["Ca", "2e", 0, 0, 0.2334], ["Mg", "3g", 0.4419, 0, 0.5], ["H", "2d", "1/3", "2/3", 0.5], ["H", "3f", 0.7372, 0, 0], ["H", "3g", 0.7691, 0, 0.5], ["H", "6i", 0.3883, 0, 0.2247]], "relaxed_in": "r²SCAN", "starting_structure": "a calculated one from the Materials Project"}, "ground_state": {"method": "r²SCAN", "program": "our DFT code", "energy_above_hull_meV_per_atom": 1, "magnetic_order": "none"}, "run_times": {"this_property": ["Our DFT code, r²SCAN single point with density of states, 2 runs (21 atoms, 100 k-points, 968-point k-mesh for the density of states): 14 to 17 s each on 16 vCPUs (AMD EPYC).", "Of these, the runs added for the analysis of the shells (methods run: r²SCAN) used 3.7 vCPU-minutes.", "Of these, the runs added for the analysis of the band edges (methods run: r²SCAN) used 4.5 vCPU-minutes.", "A calculation may also rest on runs that weren't added for it."]}}